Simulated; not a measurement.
{"formula": "BaCu2GeSe4", "space_group": "P3_121", "property": "point defect", "of": {"defect": "K on Ba's site"}, "method": {"name": "r²SCAN+rVV10 supercell at one k-point, searched from several starting structures in PBEsol, corrected for its size, and set against HSE06's band edges", "program": "VASP 6.6.1, with our DFT code for the band edges and the permittivity, and pydefect 0.10.1 for the correction", "known_error": "Twenty-four acceptors' levels were 0.26 eV from measured ones on average, and mostly too deep; formation energies were 0.5 eV off for Schottky and Frenkel pairs, nearly all in halides, and a like calculation of neutral oxygen vacancies was 0.8 eV off."}, "notes": ["Charges from +1 to −1 were calculated, in a supercell of 72 atoms whose images lie 11.2 Å apart. There, at one mean-value k-point, away from Γ, VASP relaxed eight defect structures with PBEsol, and then, with r²SCAN+rVV10, the best at each charge that the defect held. A relaxation stops, often at its first step in the second functional, once it is predicted to gain under 4 meV more in the first or 8 meV in the second, and that gain is counted. One that runs out of steps may have up to 50 meV left. The size correction (after Kumagai and Oba) uses a static permittivity of 11.7 to 11.9 by axis.", "Only the nearest neighbours are listed, so longer bonds may be left out.", "The remaining notes are on the crystal's structure and ground state.", "r²SCAN+rVV10 puts Cu's and Ag's filled d levels too high, so such a compound's gap is typically 0.6 to 1.1 eV too narrow, and can close."], "structure": {"cell": {"a": 6.493, "c": 16.159}, "sites": [["Ba", "3a", 0.4508, 0, "1/3"], ["Cu", "6c", 0.0752, 0.4289, 0.4217], ["Ge", "3b", 0.2866, 0, "5/6"], ["Se", "6c", 0.0372, 0.5317, 0.0517], ["Se", "6c", 0.1054, 0.7706, 0.4965]], "relaxed_in": "r²SCAN+rVV10", "starting_structure": "a calculated one from the Materials Project"}, "values": {"host_band_gap_eV": 1.67, "stable_charges": [0, -1], "transition_levels": [{"charges": "0/-1", "above_valence_band_eV": 0.06, "below_conduction_band_eV": 1.61, "kind": "shallow acceptor"}], "formation_energy_with_fermi_level_at_valence_band_top_eV": {"0": 0.69, "-1": 0.75}, "formation_energy_with_fermi_level_in_mid_gap_eV": -0.09, "growth_for_these_energies": {"favours_the_defect": "most", "chemical_potentials_from_elements_at_0_K_eV": {"K": -2.12, "Ba": -4.42}, "in_equilibrium_with": ["the phases into which the crystal would decompose, in its place", "elemental Cu", "solid Ba₂GeSe₄ from the Materials Project", "solid Cu₃GeSe₄ from OQMD", "solid KCu₂Se₂ from the Materials Project", "solid K₄Ge₂Se₅ (structure by analogy)"]}}, "ground_state": {"method": "r²SCAN+rVV10", "program": "our DFT code", "energy_above_hull_meV_per_atom": 10, "magnetic_order": "none"}, "notes_on_the_results": {"notes": ["Aligned by the mean electrostatic potential, HSE06's valence-band top lies 0.51 eV below r²SCAN+rVV10's, and its conduction-band bottom 0.28 eV above r²SCAN+rVV10's, whose gap is 0.87 eV with the supercell's settings. Unless it is said below, a deep level stays put while those edges move, so its depth changes by that edge's shift.", "The level (0/−1) is shallow: no deeper state of its hole was found by a search that began in PBEsol, and a hydrogen-like model with a calculated band mass of 0.58 free-electron masses binds it by roughly 0.056 eV.", "At a charge of −1, it has 8 Se at 3.25 to 3.39 Å and 6 Cu at 3.55 to 4.01 Å, where Ba had 8 Se at 3.30 to 3.37 Å and 6 Cu at 3.56 to 4.00 Å.", "These energies put the crystal 10 meV per atom above its competing phases of other formulas, which is within the functional's error, so it is taken as level with them, which narrows the chemical potentials' range or fixes them.", "With the Fermi level less than 0.92 eV below the conduction-band bottom its energy is below zero, so it would form until it had pushed the Fermi level back."]}, "run_times": {"this_property": ["Our DFT code, r²SCAN single point, 2 runs (24 atoms): 37 s (36 k-points) and 69 s (72 k-points) on 4 vCPUs (AMD EPYC).", "Our DFT code, r²SCAN single point with band energies, 2 runs (24 atoms, 50 k-points): 24 s (bands at 7 k-points) and 50 s (bands at 51 k-points) on 16 vCPUs (AMD EPYC).", "Our DFT code, r²SCAN single point with band energies (24 atoms, 50 k-points, bands at 3 k-points): 61 s on 4 vCPUs (AMD EPYC).", "Our DFT code, HSE06 single point with band energies (24 atoms, 36 k-points, bands at 3 k-points): 4.2 min on 32 vCPUs (AMD EPYC).", "Our DFT code, r²SCAN single point with band energies (24 atoms, 50 k-points, bands at 4 k-points): 36 s on 4 vCPUs (AMD EPYC).", "Our DFT code, r²SCAN DFPT Γ-point phonons, permittivity and Born charges with their ground state (24 atoms, 50 k-points, 147-point k-mesh for the density and further k-points of its own for the field's response): 8.6 min on 16 vCPUs (AMD EPYC).", "pydefect, finite-size charge corrections, 7 runs: 2 to 3 s each on 4 vCPUs (AMD EPYC), summing to 16 s.", "Its runs, timed or not, include those on the perfect crystal, and any on an element, but not those behind its hull of competing phases."]}}